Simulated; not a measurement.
{"formula": "NaSbBr4", "space_group": "C2/c", "property": "spin–orbit splittings at the band edges", "method": {"name": "r²SCAN with spin–orbit coupling", "program": "dft", "known_error": "In our tests on 11 semiconductors with no atom heavier than tellurium, r²SCAN's split-off energies were typically 5% under the measured ones (in Carrier and Wei, arXiv:cond-mat/0403409), while its gaps are usually too narrow, and its spin splittings have had only one test against measurement (Sakano et al., arXiv:1205.3005)."}, "notes": ["The bands, and so the gap, were made self-consistent with spin–orbit coupling, with no atom moved.", "The crystal has an inversion, which with time reversal keeps every level twofold, so no band's spins are split.", "Coordinates of k are in the reciprocal axes of the conventional cell.", "The remaining notes are on the crystal's structure and ground state.", "The gap of a halide in r²SCAN+rVV10 is typically 25 to 35% too narrow, by our tests.", "With spin–orbit coupling a gap in r²SCAN+rVV10 is usually too narrow, so it needn't be nearer the real one than the gap without."], "values": {"r²SCAN_gap_without_the_coupling_eV": 2.97, "r²SCAN_gap_with_the_coupling_eV": 2.84, "valence_top_at": "near k = (0.21, 1, 0.06)", "conduction_bottom_at": "near k = (0.23, 0.98, 0.13)", "valence_spin_splitting_meV": 0, "valence_spin_splitting_coefficient_α_eV_Å": 0, "conduction_spin_splitting_meV": 0, "conduction_spin_splitting_coefficient_α_eV_Å": 0}, "structure": {"cell": {"a": 8.45, "b": 15.693, "c": 7.071, "beta": 125.51}, "sites": [["Na", "4e", 0, 0.0855, 0.25], ["Sb", "4e", 0, 0.5815, 0.25], ["Br", "8f", 0.206, 0.305, 0.7177], ["Br", "8f", 0.2362, 0.0597, 0.7614]], "relaxed_in": "r²SCAN+rVV10", "starting_structure": "a calculated one from the Alexandria database"}, "ground_state": {"method": "r²SCAN+rVV10", "program": "dft", "energy_above_hull_meV_per_atom": 19, "magnetic_order": "none"}, "notes_on_the_results": {"notes": ["Without the coupling, neither edge is a threefold level that lies clear of the other bands, so no split-off energy is given."]}, "run_times": {"this_property": ["r²SCAN single point, 2 runs (12 atoms): 9 s (36 k-points) and 25 s (120 k-points) on 4 vCPUs (Intel Xeon).", "r²SCAN single point with band energies, 2 runs (12 atoms, 36 k-points): 5 s (bands at 65 k-points) and 6 s (bands at 55 k-points) on 16 vCPUs (AMD EPYC).", "r²SCAN single point with band energies (12 atoms, 36 k-points, bands at 30 k-points): 23 s on 4 vCPUs (Intel Xeon).", "r²SCAN+SOC single point with band energies (12 atoms, 36 k-points, with a search for the band edges over many further k-points): 10 s on 16 vCPUs (AMD EPYC).", "Together these used 9.4 vCPU-minutes."]}}